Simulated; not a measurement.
{"formula": "Ca2CuAg", "space_group": "P2_1/m", "property": "relaxed structure and formation energy", "method": {"name": "r²SCAN", "program": "dft", "known_error": "On alloys and other crystals with few anions or none in our tests, it missed measured formation enthalpies by 0.05 eV per atom and volumes by 1.5% on average. Its competing phases and elements may have used any of our builds. Put on one zero, their energies agreed within 0.13 meV per atom in nine of ten, but about one magnetic run in fifty ended in another state."}, "notes": ["A learned potential took the relaxation's first steps, and DFT finished it. No distortion of lower symmetry was looked for, except any that an order of spins or orbitals brings, so the crystal may be unstable against one.", "The hull is built from a list of measured and predicted phases of these elements, in the same method. Most of those were relaxed by a learned potential and then loosely by DFT, which in a few left the potential's cell as it was.", "In our tests the cohesive energies of 22 transition metals missed by 0.4 eV per atom on average, and a compound carries its elements' errors in proportion.", "The states at the Fermi level are averaged over about 0.1 eV.", "A label such as Ca1 counts that element's sites, in the structure's order.", "The formation energy is relative to fcc Ca, fcc Cu and fcc Ag."], "values": {"formation_energy_eV_per_atom": -0.19, "energy_above_hull_meV_per_atom": 19, "cohesive_energy_eV_per_atom": 2.92, "band_gap_eV": 0.0, "states_at_fermi_level_per_eV_per_atom": 0.57, "unenhanced_sommerfeld_coefficient_mJ_per_K2_per_mol_of_atoms": 1.34, "density_g_per_cm3": 4.13, "volume_Å3_per_atom": 25.27, "magnetic_order": "none", "dimensions_of_bonding": 3, "is_polar": false, "nearest_neighbours_Å": {"Cu–Ag": 2.64, "Ca–Ag": 3.09}, "neighbours": {"Ca1": "4 Ag (1 at 3.09, 2 at 3.16 and 1 at 3.22 Å), 3 Cu (1 at 3.10 and 2 at 3.13 Å) and 6 Ca (2 at 3.80, 2 at 3.85 and 2 at 3.91 Å)", "Ca2": "3 Ag (1 at 3.10 and 2 at 3.16 Å), 4 Cu (1 at 3.12, 2 at 3.13 and 1 at 3.21 Å) and 6 Ca (2 at 3.80 and 4 at 3.85 Å)", "Cu": "2 Ag at 2.64 Å (113° apart) and 7 Ca at 3.10 to 3.21 Å", "Ag": "2 Cu at 2.64 Å (113° apart) and 7 Ca at 3.09 to 3.22 Å"}, "lowest_mixture_of_other_formulas": [{"formula": "Ca5Ag3", "space_group": "I4/mcm", "share_of_atoms": 0.667, "formation_energy_eV_per_atom": -0.257, "structure_is_from": "the Materials Project"}, {"formula": "CaCu5", "space_group": "P6/mmm", "share_of_atoms": 0.25, "formation_energy_eV_per_atom": -0.115, "structure_is_from": "the Materials Project"}, {"formula": "CaCu", "space_group": "P2_1/m", "share_of_atoms": 0.083, "formation_energy_eV_per_atom": -0.108, "structure_is_from": "the Materials Project"}], "energy_above_that_mixture_meV_per_atom": 19}, "structure": {"cell": {"a": 5.894, "b": 4.396, "c": 8.334, "beta": 110.56}, "sites": [["Ca", "2e", 0.2075, 0.25, 0.4264], ["Ca", "2e", 0.7187, 0.25, 0.9315], ["Cu", "2e", 0.1537, 0.25, 0.7838], ["Ag", "2e", 0.6474, 0.25, 0.2823]], "relaxed_in": "r²SCAN", "before_relaxation": {"source": "a calculated one from the Alexandria database", "space_group": "P2_1/m", "cell": {"a": 5.959, "b": 4.406, "c": 8.4, "beta": 110.54}, "sites": [["Ca", "2e", 0.2056, 0.25, 0.4256], ["Ca", "2e", 0.7192, 0.25, 0.9323], ["Cu", "2e", 0.1501, 0.25, 0.7852], ["Ag", "2e", 0.6429, 0.25, 0.2834]]}}, "notes_on_the_results": {"notes": ["Another structure of this formula, one from the Materials Project in space group Amm2, lies 1 meV per atom above the crystal, which counts as a tie, and has nearly the same volume.", "No lower state came from starting with parallel or opposed spins."]}, "run_times": {"relaxation_and_ground_state": ["The learned potential PET-MAD, first guess at the structure, which DFT may not use (8 atoms): 13 s on 4 vCPUs (AMD EPYC).", "r²SCAN single point, 9 runs (8 atoms): from 14 s (50 k-points, spin-polarised) to 57 s (160 k-points, spin-polarised, light settings) on 4 vCPUs, summing to 4.8 min.", "r²SCAN single point, 3 runs: from 10 s (8 atoms, 480 k-points) to 23 s (16 atoms, 100 k-points, spin-polarised, light settings) on 16 vCPUs (AMD EPYC), summing to 53 s.", "r²SCAN relaxation, 2 runs (8 atoms): 12 s (210 k-points, 5 steps) and 20 s (480 k-points, 4 steps) on 16 vCPUs (AMD EPYC).", "r²SCAN single point with band energies (8 atoms, 240 k-points, bands at 324 k-points): 14 s on 16 vCPUs (AMD EPYC).", "Together these used 46 vCPU-minutes."]}}